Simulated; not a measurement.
{"material": "amorphous SiO₂/largely crystalline HfO₂ with an oxide layer of 50% B and 50% Sc, at 10.9×10¹⁴ cations/cm²", "family": "thinner and thicker dipole layers between amorphous silica and largely crystalline hafnia", "design": {"dopant": "Sc", "codopant": "B", "share": 50, "cations": 12}, "added_cations_1e14_per_cm2": {"B": 5.44, "Sc": 5.44}, "method": "Learned potentials made this structure. NEP89 quenched the two films, and PET-MAD relaxed them, and then, with every mass set to 25 u, melted the middle of the stack at 5000 K, held it at 3200 K for 4.5 ps, cooled it to 1400 K in 9 ps and then to 100 K, and relaxed it. r²SCAN at 500 eV (PAW, Γ point, dipole correction) then relaxed it for up to 12 steps, towards 0.12 eV/Å. Atoms tagged 0 stayed where the potentials put them, and those tagged 2 moved as one body. The undoped stacks' and crystalline oxides' values were calculated beforehand in the DFT code, with the same PAW files. A threshold shift is the vacuum step of a blank, which is the same stack with a layer of HfO₂, less this stack's. The blank's layer has as many cations as this one. What HSE06 adds to the blank is taken from a blank with eight. No cell was tested for whether bonds still join the silica to the hafnia.", "check_against_measurements": "At this dose the method failed its check. With La, Al and Y, mean shifts from the blank were 0.37 V off, where predicting no shift gives 0.29, though the three came out in the measured order. From the stack with no layer, which wasn't the check's zero, they were 0.20 V off. The measured values were interpolated or scaled from other doses, and the other elements and quantities are unchecked at this one. No measured shift was compared for B. Measured with Sc alone, in other stacks: −0.05 V for a whole film of its oxide, with fixed charge taken out (Adachi et al., ECS Transactions 11(4), 157, 2007).", "limits": "There is no silicon channel, gate metal or fixed charge, and the layer was put at the interface by hand. The potentials have no explicit long-range electrostatics. PET-MAD's energies favour large dipoles more than r²SCAN's do, so it probably exaggerates differences between layers. The slab's free faces can set its gap. The melt's height is fixed by an assumed volume for each oxide, which the added thickness mostly repeats.", "note": "This is one small glass. Its step scatters from glass to glass by 0.6 to 1.2 V, depending on the layer, so only the mean of many is a prediction. A state's shares are as the DFT code divides it among the atoms, and another division would give other shares.", "zero_of_the_shifts": "The blank only adds HfO₂ to HfO₂, which should shift nothing, yet its vacuum step lies 0.41 ± 0.05 V from that of the stack with no layer, for an unknown cause. So the zero of these shifts is unsure by about that much, and those from the blank were mostly more negative than the measured ones. This layer's mean shift is negative from the blank and positive from the stack with no layer, so the calculation doesn't show which way it moves a threshold.", "threshold_shift_of_all_cells_V": {"mean": -0.246, "standard_error": 0.081, "cells": 127, "mean_from_the_stack_with_no_layer": 0.161}, "r2SCAN": {"vacuum_step_hafnia_less_silica_eV": -1.844, "slab_gap_eV": 4.168, "highest_filled_state_shares": {"Si": 0.01, "O": 0.93, "Hf": 0.02, "Sc": 0.02, "B": 0.02}, "lowest_empty_state_shares": {"Si": 0.0, "O": 0.39, "Hf": 0.59, "Sc": 0.02, "B": 0.0}, "threshold_shift_V": -0.092, "largest_force_left_eV_per_angstrom": 0.058, "dopants": {"B": {"effective_coordination_number": 2.98, "oxygen_bond_angstrom": 1.37, "share_of_its_oxygens_on_Si": 0.29, "share_of_its_oxygens_on_Hf": 0.47}, "Sc": {"effective_coordination_number": 5.03, "oxygen_bond_angstrom": 2.092, "share_of_its_oxygens_on_Si": 0.3, "share_of_its_oxygens_on_Hf": 0.59}}, "Si_O_Si_bridges": 41, "oxygens_on_one_Si": 14, "O_O_bonds": 0}, "structure_from_the_learned_potentials": {"cell_angstrom": [10.5, 10.5, 30.0], "elements": "Si O Si Si Si O O Si O O Si O O O O O Si O Si O O O O Si O Si Si O O O O Si O O O Si Si Si O O O Si Si Si Si O Si O O O O O O Si O O Si O O O O O O O O O Si O O Si O O Hf Hf O O O O Hf O Hf O O O O O O O Hf O O O O Hf Hf O O O Hf Hf O O Hf Hf O O O Hf O O O O O O O Hf Hf O Hf O O O O O O O O Hf O Hf O Hf Hf O O Hf O Hf O Hf O Hf Hf O O Sc O O O O Sc B O B O B O O O Sc O O B Sc O O Sc O B O Sc O O B", "tags": "000101000001100001110101011000110100001110110110101011000011010011101011212221211122111211212222122122212211221122212211112211121211211221221111111111111111111111111111111111", "positions_angstrom": [[4.517, 4.554, 6.356], [3.075, 4.313, 7.05], [4.161, 9.939, 6.374], [2.737, 5.805, 15.378], [8.043, 7.101, 6.439], [4.509, 0.895, 10.34], [4.951, 3.144, 5.7], [3.866, 0.668, 8.854], [1.1, 3.578, 8.717], [8.564, 9.489, 8.805], [5.426, 1.963, 6.717], [6.984, 2.091, 10.65], [8.708, 6.093, 13.045], [9.339, 2.092, 8.445], [1.422, 2.11, 6.609], [8.844, 5.83, 5.843], [1.598, 0.598, 7.19], [7.075, 6.901, 17.123], [3.25, 9.668, 16.357], [7.56, 9.022, 11.311], [9.036, 8.365, 6.501], [4.819, 3.556, 10.475], [6.899, 2.22, 7.283], [7.082, 5.788, 13.146], [2.257, 0.732, 8.668], [5.188, 5.052, 10.987], [8.83, 9.585, 10.443], [7.51, 6.721, 7.937], [4.508, 1.939, 8.071], [8.569, 0.456, 6.548], [10.145, 8.69, 10.802], [7.057, 8.704, 12.848], [5.689, 4.797, 7.463], [1.443, 10.067, 12.044], [2.621, 10.382, 6.154], [6.006, 6.187, 8.236], [9.541, 4.578, 6.558], [8.461, 1.982, 7.064], [3.923, 5.705, 11.711], [5.687, 6.018, 9.788], [9.088, 0.635, 10.946], [9.264, 9.726, 7.338], [5.38, 2.126, 10.999], [2.509, 6.179, 12.357], [1.624, 3.633, 7.164], [1.903, 9.581, 15.503], [0.851, 8.557, 11.912], [5.227, 0.574, 5.902], [6.491, 4.862, 11.96], [0.638, 4.596, 6.299], [2.132, 6.823, 16.556], [5.017, 7.252, 7.515], [2.059, 7.539, 11.546], [9.39, 7.334, 13.924], [9.304, 4.631, 8.192], [4.519, 5.859, 5.366], [5.155, 7.275, 5.888], [0.322, 10.137, 7.382], [4.113, 5.25, 15.963], [7.284, 9.858, 16.827], [6.736, 7.377, 5.504], [6.349, 7.227, 12.964], [4.384, 8.617, 5.467], [4.37, 9.854, 8.013], [6.097, 9.793, 13.495], [9.557, 3.295, 10.646], [8.471, 2.104, 11.288], [8.979, 3.137, 6.042], [1.372, 5.05, 12.236], [10.008, 3.449, 9.077], [4.573, 8.808, 16.081], [5.278, 2.083, 12.601], [3.696, 2.934, 23.114], [1.978, 6.514, 20.539], [8.939, 1.524, 22.629], [3.698, 1.562, 24.589], [1.948, 4.052, 22.812], [4.536, 2.018, 18.724], [0.197, 2.938, 23.11], [8.592, 10.171, 19.347], [4.041, 9.334, 19.45], [10.47, 0.332, 13.702], [5.444, 1.524, 22.628], [3.694, 6.822, 24.56], [10.499, 4.584, 16.964], [0.112, 7.955, 20.888], [5.342, 7.734, 19.005], [1.951, 9.309, 22.8], [5.536, 6.43, 20.517], [3.945, 2.507, 14.468], [7.196, 4.383, 24.633], [8.962, 5.045, 18.986], [3.693, 4.38, 24.634], [0.199, 8.192, 23.08], [5.444, 5.53, 24.198], [8.944, 4.049, 22.818], [7.5, 2.584, 20.791], [3.702, 9.618, 24.618], [8.949, 0.268, 24.206], [0.002, 9.118, 19.071], [5.444, 4.05, 22.822], [0.198, 4.383, 24.627], [7.199, 8.189, 23.085], [3.691, 3.795, 19.248], [0.195, 6.822, 24.552], [5.442, 6.777, 22.606], [3.32, 0.089, 20.683], [8.952, 6.486, 20.526], [5.453, 9.307, 22.803], [1.948, 6.782, 22.602], [0.34, 5.371, 20.544], [5.531, 4.671, 18.668], [7.193, 1.564, 24.59], [0.2, 9.62, 24.618], [0.198, 1.563, 24.58], [9.124, 1.35, 20.565], [3.7, 8.19, 23.082], [7.193, 6.823, 24.561], [7.364, 3.752, 19.114], [3.599, 7.927, 20.918], [6.262, 1.901, 14.778], [7.67, 4.261, 16.909], [8.94, 6.779, 22.603], [7.203, 9.619, 24.624], [9.234, 2.387, 18.778], [3.746, 5.417, 20.584], [9.116, 1.602, 15.82], [1.948, 5.53, 24.191], [1.921, 2.77, 18.91], [7.193, 2.936, 23.115], [0.169, 2.652, 20.972], [8.87, 6.0, 17.095], [8.946, 5.53, 24.193], [10.277, 10.198, 17.326], [7.288, 7.816, 20.805], [5.451, 0.268, 24.207], [1.952, 1.526, 22.627], [8.482, 0.808, 17.49], [8.948, 9.307, 22.801], [1.952, 0.268, 24.204], [1.066, 1.936, 12.362], [2.026, 1.512, 20.555], [0.517, 0.513, 15.533], [8.348, 8.58, 13.854], [8.586, 2.64, 12.818], [8.044, 3.069, 14.79], [9.107, 7.579, 18.648], [2.837, 6.523, 13.937], [3.492, 2.898, 21.0], [3.972, 0.661, 15.914], [5.964, 5.368, 16.47], [3.263, 1.736, 15.349], [9.99, 3.903, 14.706], [1.988, 6.575, 17.861], [6.792, 1.857, 18.169], [0.828, 0.643, 12.66], [6.873, 4.973, 14.546], [0.248, 7.862, 13.261], [1.639, 4.621, 15.214], [0.269, 3.908, 19.031], [2.247, 5.398, 18.554], [1.944, 1.868, 15.634], [0.381, 4.358, 15.65], [0.165, 3.622, 12.693], [5.697, 10.407, 18.968], [2.847, 9.74, 17.938], [7.107, 8.594, 18.477], [1.538, 7.579, 18.742], [5.63, 1.258, 18.643], [9.586, 6.837, 15.448], [5.872, 10.188, 15.37], [7.18, 5.266, 20.625], [0.448, 0.178, 20.216], [5.194, 2.174, 13.947]]}, "structure_after_r2SCAN": {"cell_angstrom": [10.5, 10.5, 30.0], "elements": "Si O Si Si Si O O Si O O Si O O O O O Si O Si O O O O Si O Si Si O O O O Si O O O Si Si Si O O O Si Si Si Si O Si O O O O O O Si O O Si O O O O O O O O O Si O O Si O O Hf Hf O O O O Hf O Hf O O O O O O O Hf O O O O Hf Hf O O O Hf Hf O O Hf Hf O O O Hf O O O O O O O Hf Hf O Hf O O O O O O O O Hf O Hf O Hf Hf O O Hf O Hf O Hf O Hf Hf O O Sc O O O O Sc B O B O B O O O Sc O O B Sc O O Sc O B O Sc O O B", "tags": "000101000001100001110101011000110100001110110110101011000011010011101011212221211122111211212222122122212211221122212211112211121211211221221111111111111111111111111111111111", "positions_angstrom": [[4.517, 4.554, 6.356], [3.075, 4.313, 7.05], [4.161, 9.939, 6.374], [2.75, 5.713, 15.193], [8.043, 7.101, 6.439], [4.507, 0.861, 10.339], [4.951, 3.144, 5.7], [3.866, 0.668, 8.854], [1.1, 3.578, 8.717], [8.564, 9.489, 8.805], [5.426, 1.963, 6.717], [6.997, 1.999, 10.597], [8.737, 6.06, 12.901], [9.339, 2.092, 8.445], [1.422, 2.11, 6.609], [8.844, 5.83, 5.843], [1.598, 0.598, 7.19], [7.078, 6.778, 16.922], [3.204, 9.559, 16.098], [7.594, 8.954, 11.239], [9.036, 8.365, 6.501], [4.878, 3.512, 10.36], [6.899, 2.22, 7.283], [7.12, 5.746, 13.03], [2.257, 0.732, 8.668], [5.208, 4.995, 10.912], [8.863, 9.545, 10.409], [7.51, 6.721, 7.937], [4.508, 1.939, 8.071], [8.569, 0.456, 6.548], [10.178, 8.64, 10.707], [7.083, 8.652, 12.759], [5.689, 4.797, 7.463], [1.524, 10.008, 11.884], [2.621, 10.382, 6.154], [6.006, 6.187, 8.236], [9.541, 4.578, 6.558], [8.461, 1.982, 7.064], [3.912, 5.59, 11.615], [5.698, 6.034, 9.783], [9.132, 0.585, 10.914], [9.264, 9.726, 7.338], [5.398, 2.094, 10.945], [2.502, 6.108, 12.212], [1.624, 3.633, 7.164], [1.872, 9.474, 15.225], [0.902, 8.508, 11.783], [5.227, 0.574, 5.902], [6.514, 4.804, 11.873], [0.638, 4.596, 6.299], [2.153, 6.753, 16.346], [5.017, 7.252, 7.515], [2.08, 7.467, 11.394], [9.43, 7.286, 13.786], [9.304, 4.631, 8.192], [4.519, 5.859, 5.366], [5.155, 7.275, 5.888], [0.322, 10.137, 7.382], [4.113, 5.138, 15.78], [7.266, 9.741, 16.622], [6.736, 7.377, 5.504], [6.37, 7.179, 12.883], [4.384, 8.617, 5.467], [4.37, 9.854, 8.013], [6.126, 9.771, 13.353], [9.544, 3.263, 10.634], [8.476, 2.032, 11.238], [8.979, 3.137, 6.042], [1.341, 5.006, 12.106], [10.008, 3.449, 9.077], [4.552, 8.728, 15.855], [5.279, 2.114, 12.543], [3.683, 2.807, 22.868], [1.987, 6.38, 20.308], [8.927, 1.396, 22.382], [3.686, 1.434, 24.342], [1.936, 3.924, 22.566], [4.5, 1.911, 18.42], [0.185, 2.81, 22.863], [8.569, 10.038, 19.137], [3.989, 9.184, 19.163], [10.486, 0.281, 13.472], [5.432, 1.396, 22.382], [3.681, 6.694, 24.313], [10.521, 4.506, 16.804], [0.089, 7.843, 20.658], [5.319, 7.604, 18.765], [1.938, 9.181, 22.554], [5.513, 6.292, 20.278], [3.905, 2.5, 14.384], [7.184, 4.255, 24.386], [8.934, 4.918, 18.783], [3.68, 4.252, 24.388], [0.187, 8.064, 22.834], [5.432, 5.402, 23.952], [8.932, 3.922, 22.571], [7.488, 2.457, 20.567], [3.69, 9.49, 24.372], [8.937, 0.14, 23.96], [-0.009, 8.994, 18.845], [5.432, 3.922, 22.576], [0.186, 4.255, 24.381], [7.187, 8.061, 22.838], [3.67, 3.674, 18.995], [0.183, 6.694, 24.306], [5.429, 6.649, 22.36], [3.295, -0.049, 20.393], [8.933, 6.366, 20.293], [5.441, 9.179, 22.557], [1.936, 6.654, 22.356], [0.337, 5.258, 20.307], [5.525, 4.561, 18.448], [7.181, 1.436, 24.343], [0.188, 9.492, 24.372], [0.186, 1.436, 24.333], [9.109, 1.218, 20.336], [3.688, 8.062, 22.836], [7.181, 6.695, 24.314], [7.342, 3.622, 18.895], [3.584, 7.797, 20.672], [6.217, 1.872, 14.723], [7.675, 4.127, 16.722], [8.928, 6.651, 22.356], [7.19, 9.491, 24.377], [9.215, 2.257, 18.555], [3.738, 5.271, 20.372], [9.099, 1.486, 15.628], [1.935, 5.402, 23.944], [1.896, 2.666, 18.677], [7.181, 2.808, 22.869], [0.153, 2.532, 20.734], [8.874, 5.893, 16.901], [8.934, 5.402, 23.947], [10.249, 10.047, 17.099], [7.271, 7.696, 20.556], [5.439, 0.14, 23.961], [1.94, 1.398, 22.38], [8.475, 0.671, 17.285], [8.936, 9.179, 22.555], [1.939, 0.14, 23.958], [1.143, 1.887, 12.185], [2.018, 1.387, 20.312], [0.475, 0.388, 15.317], [8.378, 8.526, 13.763], [8.587, 2.553, 12.763], [8.038, 2.999, 14.695], [9.102, 7.453, 18.423], [2.842, 6.466, 13.779], [3.496, 2.756, 20.743], [3.906, 0.562, 15.687], [5.957, 5.248, 16.309], [3.202, 1.664, 15.184], [9.986, 3.834, 14.571], [2.003, 6.482, 17.644], [6.778, 1.722, 17.96], [0.889, 0.593, 12.465], [6.921, 4.932, 14.427], [0.29, 7.824, 13.138], [1.652, 4.529, 15.043], [0.225, 3.77, 18.839], [2.292, 5.313, 18.321], [1.874, 1.765, 15.448], [0.398, 4.276, 15.491], [0.193, 3.536, 12.587], [5.624, 10.28, 18.686], [2.778, 9.626, 17.676], [7.082, 8.467, 18.256], [1.529, 7.472, 18.527], [5.591, 1.136, 18.379], [9.639, 6.764, 15.298], [5.842, 10.156, 15.212], [7.159, 5.145, 20.407], [0.43, 0.073, 19.962], [5.165, 2.176, 13.884]]}, "run_times": ["melt and quench of 2 cells with the learned potential PET-MAD, 64 runs (174 atoms): 3,039 to 5,379 s each on 4 vCPUs (AMD EPYC).", "r²SCAN relaxation, 127 runs (174 atoms): 98 to 826 s each on 16 vCPUs (AMD EPYC, Intel Xeon).", "HSE06 single point, 4 runs (174 atoms): 584 to 919 s each on 16 vCPUs (AMD EPYC, Intel Xeon)."]}